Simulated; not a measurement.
{"series": "Selective deposition: a layer of each inhibitor on W(110), with half a layer of O in threefold hollows (2×1)", "what_changes": "the inhibitor", "about": "These values are gathered from the members' own records, and the series may have further members that aren't given here. A pair of members is compared in the methods that have both. The methods disagree on it if two put it in opposite orders, each by more than any stated margin, and it's otherwise too close to tell if one is within that margin. Signs are counted likewise. A percentage is null where the mean size is within the margin. Agreement between methods doesn't show that they're right.", "quantities": [{"quantity": "the energy of adding the first molecule, in eV", "methods_and_checks": ["Plane-wave PAW DFT on slabs in the DFT code, with no zero-point terms. Learned potentials proposed the packings, r²SCAN+rVV10 relaxed them, and any other method is a single point on those. Each energy is that of its own equation, and the full layer is by our own criterion. A lower packing may exist. This method's transition states missed our check against measurements: r²SCAN+rVV10 put 18 of 19, mostly of small molecules on silicon and metals, lower against the gas than experiments do, and was off by 0.38 eV on average (76% of their mean size, or 3.7 decades in a rate at 250 °C), and rev-vdW-DF2 by 0.30 eV (59%). A second check judged r²SCAN+rVV10's mean errors by pass marks that we fixed beforehand. Its measurements are mostly of small molecules, and its desorptions mostly of weakly bound ones, near 200 K. The 55 free-energy barriers to desorption from metals were 22% off, mostly too high, which passes, but is no better than guessing one value for all (rev-vdW-DF2 was 30% off, mostly too low, and misses). Without Au and Ag r²SCAN+rVV10's error is 32%, which would miss. The 31 on bare oxides and graphite were 18% off, which passes (rev-vdW-DF2 was 29% off, and misses). The 20 prefactors of desorption were 1.5 decades off, mostly too high, which only just passes, but is no better than guessing one value for all. The 16 free-energy barriers to a first reaction on metals were 26% off, mostly too low, which misses (rev-vdW-DF2 was 26% off, mostly too low, and misses). The 14 free-energy barriers to a layer's decomposition on metals were 51% off, mostly too high, which misses, and is no better than guessing one value for all (rev-vdW-DF2 was 50% off, and misses). The worst was four times too high, in a perfect layer that left its fragments no free site, and 3 more layers gave no value. The 10 chances that a precursor reacts at a collision were 4.2 decades off, too high in 8, which misses, and is no better than guessing one value for all (rev-vdW-DF2 was 4.0 decades off, too high in 8, and misses). About half of those references are our estimates from the dose that saturates a face, whereas the calculation is for its best site. The 12 chances that H₂ or CH₄ reacts at a collision with a metal were 1.6 decades off, too high in 12, which passes (rev-vdW-DF2 was 1.0 decades off, too high in 10, and passes). The 43 full layers' densities were 27% off, which misses. On metals the outcome was right for 42 of 43 molecules that react on heating, and 18 of 27 that leave whole, which misses. Another 5 of its slowest cases hadn't ended. No rate was checked for a precursor of Mo, Ru or Hf, on a native oxide, or for any precursor on a layer. The agreement is also counted without RPBE, for lack of a dispersion term. These are calculated steps on ideal slabs, and no forecast of whether or where a film grows, even where the methods agree. A rule that we built on such steps called 22 of 50 published cases of selective deposition rightly (44%), where always saying “no selectivity” gets 25."], "members": [{"member": "BuSH [butanethiol]", "note": "BuSH → C₄H₉S* + ½ H₂ (scission of its S–H bond on the face's metal atoms), up to 5.3 per nm².", "r²SCAN+rVV10": -2.25, "rev-vdW-DF2": -2.02, "optB88-vdW": -2.05, "RPBE": -0.77}, {"member": "SiMe₃(NMe₂) [(dimethylamino)trimethylsilane]", "note": "SiMe₃(NMe₂) → SiC₃H₉* + C₂H₆N*, up to 1.2 per nm². Its own record lists a doubt.", "r²SCAN+rVV10": -1.96, "rev-vdW-DF2": -1.7, "optB88-vdW": -1.84, "RPBE": 0.16}, {"member": "aniline", "note": "aniline → C₆H₆N* + ½ H₂ (scission of its N–H bond at the face's O), up to 3.5 per nm².", "r²SCAN+rVV10": -1.37, "rev-vdW-DF2": -1.18, "optB88-vdW": -1.26, "RPBE": 0.32}], "agreement": {"margin": 0.03, "all methods but RPBE": {"on_each_member's_sign": {"agree": 3, "disagree": 0}, "on_each_pair's_order": {"agree": 3, "disagree": 0}}, "all methods": {"on_each_member's_sign": {"agree": 1, "disagree": 2}, "on_each_pair's_order": {"agree": 3, "disagree": 0}}, "rev-vdW-DF2 against r²SCAN+rVV10": {"on_each_member's_sign": {"agree": 3, "disagree": 0}, "on_each_pair's_order": {"agree": 3, "disagree": 0}, "mean_difference": 0.227, "mean_absolute_difference_as_percent_of_the_mean_size": 12.2, "mean_absolute_difference_in_changes_between_members_as_percent_of_their_mean_size": 8.0}, "optB88-vdW against r²SCAN+rVV10": {"on_each_member's_sign": {"agree": 3, "disagree": 0}, "on_each_pair's_order": {"agree": 3, "disagree": 0}, "mean_difference": 0.143, "mean_absolute_difference_as_percent_of_the_mean_size": 7.7, "mean_absolute_difference_in_changes_between_members_as_percent_of_their_mean_size": 10.2}, "RPBE against r²SCAN+rVV10": {"on_each_member's_sign": {"agree": 1, "disagree": 2}, "on_each_pair's_order": {"agree": 3, "disagree": 0}, "mean_difference": 1.76, "mean_absolute_difference_as_percent_of_the_mean_size": 94.8, "mean_absolute_difference_in_changes_between_members_as_percent_of_their_mean_size": 72.7}}}, {"quantity": "the mean energy of adding a molecule, up to the full layer, in eV", "methods_and_checks": ["Plane-wave PAW DFT on slabs in the DFT code, with no zero-point terms. Learned potentials proposed the packings, r²SCAN+rVV10 relaxed them, and any other method is a single point on those. Each energy is that of its own equation, and the full layer is by our own criterion. A lower packing may exist. This method's transition states missed our check against measurements: r²SCAN+rVV10 put 18 of 19, mostly of small molecules on silicon and metals, lower against the gas than experiments do, and was off by 0.38 eV on average (76% of their mean size, or 3.7 decades in a rate at 250 °C), and rev-vdW-DF2 by 0.30 eV (59%). A second check judged r²SCAN+rVV10's mean errors by pass marks that we fixed beforehand. Its measurements are mostly of small molecules, and its desorptions mostly of weakly bound ones, near 200 K. The 55 free-energy barriers to desorption from metals were 22% off, mostly too high, which passes, but is no better than guessing one value for all (rev-vdW-DF2 was 30% off, mostly too low, and misses). Without Au and Ag r²SCAN+rVV10's error is 32%, which would miss. The 31 on bare oxides and graphite were 18% off, which passes (rev-vdW-DF2 was 29% off, and misses). The 20 prefactors of desorption were 1.5 decades off, mostly too high, which only just passes, but is no better than guessing one value for all. The 16 free-energy barriers to a first reaction on metals were 26% off, mostly too low, which misses (rev-vdW-DF2 was 26% off, mostly too low, and misses). The 14 free-energy barriers to a layer's decomposition on metals were 51% off, mostly too high, which misses, and is no better than guessing one value for all (rev-vdW-DF2 was 50% off, and misses). The worst was four times too high, in a perfect layer that left its fragments no free site, and 3 more layers gave no value. The 10 chances that a precursor reacts at a collision were 4.2 decades off, too high in 8, which misses, and is no better than guessing one value for all (rev-vdW-DF2 was 4.0 decades off, too high in 8, and misses). About half of those references are our estimates from the dose that saturates a face, whereas the calculation is for its best site. The 12 chances that H₂ or CH₄ reacts at a collision with a metal were 1.6 decades off, too high in 12, which passes (rev-vdW-DF2 was 1.0 decades off, too high in 10, and passes). The 43 full layers' densities were 27% off, which misses. On metals the outcome was right for 42 of 43 molecules that react on heating, and 18 of 27 that leave whole, which misses. Another 5 of its slowest cases hadn't ended. No rate was checked for a precursor of Mo, Ru or Hf, on a native oxide, or for any precursor on a layer. The agreement is also counted without RPBE, for lack of a dispersion term. These are calculated steps on ideal slabs, and no forecast of whether or where a film grows, even where the methods agree. A rule that we built on such steps called 22 of 50 published cases of selective deposition rightly (44%), where always saying “no selectivity” gets 25."], "members": [{"member": "BuSH [butanethiol]", "note": "BuSH → C₄H₉S* + ½ H₂ (scission of its S–H bond on the face's metal atoms), up to 5.3 per nm².", "r²SCAN+rVV10": -1.84, "rev-vdW-DF2": -1.69, "optB88-vdW": -1.78, "RPBE": -0.23}, {"member": "SiMe₃(NMe₂) [(dimethylamino)trimethylsilane]", "note": "SiMe₃(NMe₂) → SiC₃H₉* + C₂H₆N*, up to 1.2 per nm². Its own record lists a doubt.", "r²SCAN+rVV10": -1.83, "rev-vdW-DF2": -1.57, "optB88-vdW": -1.73, "RPBE": 0.43}, {"member": "aniline", "note": "aniline → C₆H₆N* + ½ H₂ (scission of its N–H bond at the face's O), up to 3.5 per nm².", "r²SCAN+rVV10": -1.35, "rev-vdW-DF2": -1.19, "optB88-vdW": -1.34, "RPBE": 0.24}], "agreement": {"margin": 0.03, "all methods but RPBE": {"on_each_member's_sign": {"agree": 3, "disagree": 0}, "on_each_pair's_order": {"agree": 2, "disagree": 0, "too_close_to_tell": 1}}, "all methods": {"on_each_member's_sign": {"agree": 1, "disagree": 2}, "on_each_pair's_order": {"agree": 1, "disagree": 1, "too_close_to_tell": 1}}, "rev-vdW-DF2 against r²SCAN+rVV10": {"on_each_member's_sign": {"agree": 3, "disagree": 0}, "on_each_pair's_order": {"agree": 2, "disagree": 0, "too_close_to_tell": 1}, "mean_difference": 0.19, "mean_absolute_difference_as_percent_of_the_mean_size": 11.4, "mean_absolute_difference_in_changes_between_members_as_percent_of_their_mean_size": 22.4}, "optB88-vdW against r²SCAN+rVV10": {"on_each_member's_sign": {"agree": 3, "disagree": 0}, "on_each_pair's_order": {"agree": 2, "disagree": 0, "too_close_to_tell": 1}, "mean_difference": 0.0567, "mean_absolute_difference_as_percent_of_the_mean_size": 3.4, "mean_absolute_difference_in_changes_between_members_as_percent_of_their_mean_size": 18.4}, "RPBE against r²SCAN+rVV10": {"on_each_member's_sign": {"agree": 1, "disagree": 2}, "on_each_pair's_order": {"agree": 1, "disagree": 1, "too_close_to_tell": 1}, "mean_difference": 1.82, "mean_absolute_difference_as_percent_of_the_mean_size": 108.8, "mean_absolute_difference_in_changes_between_members_as_percent_of_their_mean_size": 136.7}}}]}